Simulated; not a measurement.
{"formula": "C12H16N2O4", "space_group": "P-1", "property": "effective masses", "method": {"name": "r²SCAN+rVV10 without spin–orbit coupling or phonons, as the bare bands' conductivity masses, averaged over each edge's carriers at 300 K", "program": "The DFT code and BoltzTraP2 26.3.1"}, "notes": ["A carrier's mass is the harmonic mean over directions.", "The distance to the next band is the least at one k-point, among the states within 0.1 eV of the edge.", "A density-of-states mass gives the effective density of states at 300 K, and can lie under the conductivity mass where a band isn't parabolic.", "Values are capped at 50 mₑ. A heavier mass is only rough, and the interpolation's noise can make it far too light.", "Coordinates of k are in the reciprocal axes of the conventional cell."], "caution": "The crystal's structure or ground state is in some doubt; see the notes after the results.", "values": {"electron_mass_mₑ": 19, "electron_masses_by_direction_mₑ": {"at 2° from a": 10, "at 12° from c": 18, "normal to the ac plane": "over 50"}, "electron_density_of_states_mass_mₑ": 9.0, "effective_density_of_conduction_states_at_300_K_per_cm3": 6.8e+20, "conduction_bottom_at": "zone-boundary point k = (0.5, 0.5, 0.5)", "distance_to_the_next_conduction_band_eV": 0.16, "hole_mass_mₑ": 6.2, "hole_masses_by_direction_mₑ": {"along a": 2.1, "at 13° from c": "over 50", "at 7° from the normal to the ac plane": "over 50"}, "hole_density_of_states_mass_mₑ": 6.4, "effective_density_of_valence_states_at_300_K_per_cm3": 4.1e+20, "valence_top_at": "zone-boundary point k = (0.5, 0, 0.5)", "distance_to_the_next_valence_band_eV": 0.08}, "structure": {"cell": {"a": 4.344, "b": 11.939, "c": 12.77, "alpha": 62.64, "beta": 79.52, "gamma": 83.4}, "sites": [["C", "2i", 0.0382, 0.2869, 0.1244], ["C", "2i", 0.0595, 0.5619, 0.6031], ["C", "2i", 0.1421, 0.5414, 0.2991], ["C", "2i", 0.1485, 0.8258, 0.8503], ["C", "2i", 0.189, 1.0002, 0.3399], ["C", "2i", 0.1998, 0.9853, 0.2349], ["C", "2i", 0.1833, 0.6075, 0.8686], ["C", "2i", 0.2838, 0.2602, 0.4779], ["C", "2i", 0.3497, 0.9196, 0.4302], ["C", "2i", 0.3888, 0.88, 0.2307], ["C", "2i", 0.4436, 0.1996, 0.677], ["C", "2i", 0.46, 0.1814, 0.5768], ["H", "2i", 0.0028, 0.6051, 0.23], ["H", "2i", 0.0533, 0.0506, 0.0763], ["H", "2i", 0.0558, 0.0793, 0.3467], ["H", "2i", 0.0546, 0.5291, 0.8784], ["H", "2i", 0.1806, 0.3182, 0.0366], ["H", "2i", 0.1506, 0.6188, 0.6364], ["H", "2i", 0.1987, 0.2587, 0.1896], ["H", "2i", 0.2336, 0.5965, 0.3344], ["H", "2i", 0.2525, 0.524, 0.5597], ["H", "2i", 0.2999, 0.8551, 0.7642], ["H", "2i", 0.3376, 0.5025, 0.2576], ["H", "2i", 0.3006, 0.7993, 0.9179], ["H", "2i", 0.2997, 0.2754, 0.6863], ["H", "2i", 0.3365, 0.6426, 0.7829], ["H", "2i", 0.333, 0.5706, 0.9384], ["H", "2i", 0.3353, 0.933, 0.5091], ["O", "2i", 0.1174, 0.3556, 0.4921], ["O", "2i", 0.2468, 0.913, 0.0536], ["O", "2i", 0.2873, 0.2409, 0.3919], ["O", "2i", 0.3991, 0.2326, 0.8725], ["N", "2i", 0.0417, 0.0665, 0.1481], ["N", "2i", 0.4152, 0.8516, 0.1323]], "relaxed_in": "r²SCAN+rVV10", "starting_structure": "a measured one from the Crystallography Open Database"}, "ground_state": {"method": "r²SCAN+rVV10", "program": "dft", "energy_above_hull_meV_per_atom": 249, "magnetic_order": "none"}, "notes_on_the_results": {"notes": ["The conduction band comes within 0.02 eV of its bottom at the zone-boundary point k = (0.5, 0, 0.5) too.", "Electrons, whose edge lies at the zone-boundary point k = (0.5, 0.5, 0.5): 10.4 mₑ at 2° from a, 17.7 at 12° from c and 660 normal to the ac plane, with a harmonic mean of 19.4. Their band comes within 0.02 eV of that edge at the zone-boundary point k = (0.5, 0, 0.5), where the gap counts as direct. Their density-of-states mass, with all bands and valleys, is 8.99 mₑ. At the edge's own wavevector, the next band lies 0.24 eV higher. Among the states within 0.1 eV of the edge, that vertical distance falls to about 0.16 eV.", "Holes, whose edge lies at the zone-boundary point k = (0.5, 0, 0.5): 2.12 mₑ along a, 130 at 13° from c and 270 at 7° from the normal to the ac plane, with a harmonic mean of 6.22. Their density-of-states mass, with all bands and valleys, is 6.43 mₑ. At the edge's own wavevector, the next band lies 0.13 eV lower. Among the states within 0.1 eV of the edge, that vertical distance falls to about 0.08 eV.", "The remaining notes are on the crystal's structure and ground state.", "Its volume ends 5% smaller than in the measured structure from which it began. The calculation leaves out thermal and zero-point expansion.", "In our tests on crystals of molecules, so narrow a gap in r²SCAN+rVV10 was typically 25 to 40% narrower than HSE06's, which may itself be too narrow."], "on_the_method": {"known_error": "We have no test on crystals of molecules or on bands as narrow as its electrons' and holes', whose masses depend strongly on the functional, and whose real carriers often hop as small polarons."}}, "run_times": {"this_property": ["r²SCAN+rVV10 single point with band energies, 4 runs (68 atoms, 20 k-points): from 39 s (bands at 61 k-points) to 74 s (bands at 320 k-points) on 16 vCPUs (Intel Xeon), summing to 3.7 min.", "BoltzTraP2, band interpolation and Boltzmann transport (68 atoms, 4 bands, 213 irreducible k-points): 2 s on 4 vCPUs (AMD EPYC).", "Together these used 59 vCPU-minutes."]}}